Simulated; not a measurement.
{"film": "amorphous In–Ga–Zn oxide (In:Ga:Zn = 3:1:2)", "defect": "an oxygen vacancy", "method": "Plane-wave PAW DFT in VASP 6.6.1, with the potentials In_d, Ga_d_GW, Zn, O and H, at 450 eV, in a periodic amorphous cell of about 72 metal atoms, made self-consistent at the one k-point (¼, ¼, ¼). Each run begins with a rough one in PBEsol, which in a charged cell gives a BRMIX warning, as it starts from neutral atoms. Every run is a single point at a structure that r²SCAN relaxed in our DFT code, in a cell that a learned potential had quenched. A defect's structure is a minimum from a search about one site. It needn't be the lowest there, nor its charge the stable one. The cell has one defect for about 100 O, and a uniform background cancels any charge. Its O are matched to the perfect film's by the least movement, which also names any vacant site, and a distance from the defect is from the nearest of that site and its H. r²SCAN and LAK are meta-GGAs, and HSE06 is a screened hybrid. A shift is a core electron's binding energy, as XPS sees it, less its element's mean in the perfect cell. An initial-state shift has no hole, and is that of the depth of r²SCAN's 1s level, for the metals too. A shift with the hole comes from the cost in total energy of taking an electron from one atom's O 1s, In 3d, Ga 2p or Zn 2p shell and out of the cell, while the valence electrons relax, without spin, and the atoms and the other core electrons are held. That cost less the 1s level's depth is set against its mean over eight O, or two atoms of that metal, drawn at random from the perfect cell, and the difference is added to the initial-state shift. A defect's cell is aligned with the perfect one on the levels of the half of the atoms that lie furthest from the defect. The atoms described are any hydroxyl's O, the nearest metal to any H on metal and, where electrons are trapped, the nearby metal or pair of metals whose spheres gain most s electrons in r²SCAN. Beside an H, those must also match the metals that hold the electrons in our DFT code. If that leaves no O or no metal, the most changed one is added, which is that within 4 Å whose 1s level the defect moves most, up or down. In, Ga and Zn count as bonded to O within 2.65, 2.35 and 2.5 Å, and to H within 2.45, 2.2 and 2.25, and H to O within 1.3.", "film's_making": "The film is modelled by 7 cubic, periodic and stoichiometric cells of 168 atoms, with no surface and no hydrogen of their own. A learned potential cooled each from a melt, at 10 K/ps from 1,900 to 700 K, at no pressure. 1 more of this film's cells was dropped for beginning to crystallise. r²SCAN relaxed the cells to zero pressure, though a cube keeps a shear stress of about 1 GPa, and aged them: it put a vacancy (neutral, and +2) or a proton at each O, or a hydride beside each metal atom, relaxed, undid that and relaxed again, and kept any form that was over 0.04 eV lower with no O–O or metal–metal bond. A wider search can still find lower ones. A sputtered or ALD film isn't made so, and its structure may differ.", "known_errors": "An initial-state shift can have the wrong sign beside a defect: in our first 450 or so defects, r²SCAN's hole added 0.4 to 1.0 eV at a hydroxyl, and took 0.3 to 1.0 eV from a metal with trapped electrons, 0.2 ± 0.1 from a hydride's metal and 0.1 ± 0.2 from an O beside a vacancy. Beside a charged defect that was alone, with no free carriers, the shifts would be roughly 0.2 eV higher for each positive charge and lower for each negative one, which can be 100% of them, and that isn't added. The few drawn atoms leave the zero of the shifts with a hole unsure by about 0.04 eV, or 8% of a shift of 0.5 eV. In five defects' cells, a cutoff of 600 eV or four k-points moved r²SCAN's shifts by at most 0.01 eV, or 2% of their mean size. Between gases, such shifts were within about 5% of those of PySCF with all electrons, though each metal had only two or three gases. No larger cell was tried, and no second code has repeated a film.", "lab_check": "Against hydroxyls' measured O 1s shifts in eight crystalline hydroxides and oxyhydroxides, r²SCAN's were 14% (0.16 eV) off on average, mostly too small, which passes our bar of 25%. LAK's and HSE06's were 12% off. In amorphous InGaZnO₄, ZnGa₂O₄ and ZnAl₂O₄, seven separations of O 1s from a metal's line, less the same in that metal's own oxide, were 92% (0.23 eV) off in r²SCAN, which misses that bar, though the sources themselves scatter by 0.1 to 0.3 eV. The shifts of metal–metal bonds in GaSe and InSe had the right sign and were 33% too small, but are too few for a test. No shift at a vacancy or a hydride was checked.", "series": "XPS shifts: oxygen vacancies in amorphous In–Ga–Zn oxide (In:Ga:Zn = 3:1:2)", "cell": {"name": "cell 2, site 148", "atoms_with_no_defect": "In36 Ga12 Zn24 O96", "side_Å": 12.87, "film's_density_g/cm³": 6.19}, "charge": "0", "metals_about_the_vacant_site_in_the_perfect_film": "In2Ga", "atoms_within_4_Å_of_the_defect_or_described_below,_by_their_numbers_in_this_cell,_xyz_in_Å": "the vacant site: 0.00 0.00 0.00; In 11: -0.91 1.06 -0.61; In 6: 0.15 -1.55 0.54; O 144: 1.99 1.38 0.06; O 165: 1.88 -1.68 -0.77; O 163: -1.95 1.24 1.49; O 91: -2.73 -0.24 -0.86; O 123: 1.97 -1.08 1.89; Ga 37: 2.26 0.72 1.73; O 93: -0.66 -1.12 2.81; O 119: 0.79 1.22 2.74; O 125: -1.70 -2.52 0.65; Ga 43: -0.97 0.70 2.91; O 159: -0.47 3.18 -0.12; In 21: 3.20 0.16 -1.15; Zn 51: -2.09 -1.53 -2.28; Zn 55: -3.40 -0.06 0.99; Zn 61: 1.39 3.25 0.30; O 166: -1.36 2.34 -2.44; O 99: -1.17 -0.36 -3.46; Zn 68: 1.09 -1.06 3.63; O 155: 1.23 -3.60 1.21", "about_this_form": ["In r²SCAN this form's highest filled level lies over the conduction edge or within 0.3 eV of it, so in a larger cell the band may take its electrons.", "The perfect film here is a lower form of the cell, to which the search for this defect led, though the drawn atoms are the first form's.", "The film doesn't go back once this defect is undone, so its changes include a lasting rearrangement."], "atoms": [{"line": "O 1s of atom 91", "is": "the most changed O within 4 Å", "neighbours_(and_how_many_O_each_metal_has)": "Ga at 1.85 Å (5 O), Zn at 1.97 Å (4 O), Zn at 2.02 Å (4 O), In at 2.25 Å (4 O)", "from_the_defect_Å": 2.87, "in_the_perfect_film": "Ga at 1.84 Å (4 O), Zn at 1.95 Å (5 O), Zn at 2.04 Å (4 O), In at 2.15 Å (6 O)", "moved_from_there_Å": 0.1, "initial-state_shift_in_r²SCAN_eV": -0.11, "of_which_the_change_from_the_perfect_film_eV": -0.62, "shift_with_the_hole_eV": {"r²SCAN": -0.13, "LAK": -0.17, "HSE06": -0.17}}, {"line": "In 3d of atom 11", "is": "a metal with a share of the trapped electrons", "neighbours": "O at 2.22, 2.25, 2.28 and 2.35 Å; nearest metal In at 3.03 Å", "from_the_defect_Å": 1.52, "in_the_perfect_film": "O at 2.13, 2.13, 2.15, 2.17, 2.24 and 2.29 Å; nearest metal Zn at 2.97 Å", "moved_from_there_Å": 0.67, "s_electrons_gained_in_r²SCAN": 0.17, "initial-state_shift_in_r²SCAN_eV": 0.37, "of_which_the_change_from_the_perfect_film_eV": 0.3, "shift_with_the_hole_eV": {"r²SCAN": -0.38, "LAK": -0.38, "HSE06": -0.46}}, {"line": "In 3d of atom 6", "is": "a metal with a share of the trapped electrons", "neighbours": "O at 2.09, 2.17, 2.31, 2.42 and 2.45 Å; nearest metal In at 3.03 Å", "from_the_defect_Å": 1.65, "in_the_perfect_film": "O at 2.09, 2.11, 2.12, 2.23 and 2.23 Å; nearest metal Zn at 2.92 Å", "moved_from_there_Å": 0.85, "s_electrons_gained_in_r²SCAN": 0.07, "initial-state_shift_in_r²SCAN_eV": 0.34, "of_which_the_change_from_the_perfect_film_eV": -0.09, "shift_with_the_hole_eV": {"r²SCAN": -0.31, "LAK": -0.33, "HSE06": -0.37}}], "other_atoms_within_4_Å": {"columns": "the atom (and its neighbours), its distance from the defect in Å, its initial-state shift in r²SCAN, and the change in that from the perfect film, in eV", "rows": ["O 144 (InGaZn, was In2GaZn) 2.42 -0.08 -0.48", "O 165 (In4) 2.63 -0.34 -0.33", "O 163 (In2GaZn) 2.74 0.09 0.13", "O 123 (In2GaZn, was InGaZn2) 2.93 0.08 -0.23", "Ga 37 (4 O) 2.94 -0.17 -0.19", "O 93 (In2GaZn, was InGaZn) 3.10 0.06 0.31", "O 119 (InGa2Zn) 3.10 0.22 -0.02", "O 125 (In2Zn, was In2Zn2) 3.11 -0.58 -0.36", "Ga 43 (4 O) 3.14 -0.09 0.13", "O 159 (In3Zn) 3.22 -0.22 -0.30", "In 21 (6 O) 3.40 -0.10 -0.28", "Zn 51 (4 O) 3.45 -0.16 0.00", "Zn 55 (4 O, was 5 O) 3.54 0.04 -0.15", "Zn 61 (4 O) 3.55 -0.33 -0.34", "O 166 (In3Ga) 3.64 0.12 -0.29", "O 99 (InGaZn) 3.67 -0.31 -0.11", "Zn 68 (5 O) 3.94 0.09 0.10", "O 155 (In4) 3.99 -0.03 -0.34"]}, "initial-state_shifts_in_r²SCAN_of_the_cell's_95_O": {"mean_change_from_the_perfect_film_of_the_12_within_4_Å_eV": -0.22, "greatest_eV": {"here": 0.59, "at_the_same_sites_in_the_perfect_film": 0.86}, "number_over_+0.8_eV": {"here": 0, "at_the_same_sites_in_the_perfect_film": 1}}, "mean_seconds_for_one_hole_on_16_vCPUs,_with_the_last_two_starting_from_r²SCAN's_orbitals": {"the start in PBEsol": 239, "r²SCAN": 439, "LAK": 597, "HSE06": 2725}, "run_times": ["r²SCAN ground state, with core levels and field gradients, in VASP, 2 runs (167 to 168 atoms): 397 to 607 s each on 16 vCPUs (Intel Xeon).", "single points with a core hole in r²SCAN, then LAK, then HSE06, in VASP, 3 runs (167 atoms): 3,311 to 5,038 s each on 16 vCPUs (AMD EPYC, Intel Xeon).", "LAK ground state, with core levels and field gradients, in VASP (167 atoms): 798 s on 16 vCPUs (AMD EPYC).", "HSE06 ground state, with core levels and field gradients, in VASP (167 atoms): 3,909 s on 16 vCPUs (Intel Xeon)."]}